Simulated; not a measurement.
{"formula": "Nb6VW", "space_group": "Amm2", "property": "Bader charges", "method": {"name": "r²SCAN, with Bader's analysis of the density", "program": "our DFT code", "known_error": "In our tests on over 100 crystals, our DFT code's and VASP's mean charges of an element differed by 0.01 e in the median, and by about 0.3 e at most, in perchlorates, where our DFT code's match a calculation with all the electrons."}, "notes": ["Sites are numbered by element in the order of the structure's list, and are given only where an element's atoms differ by 0.05 e or more.", "A Bader charge is not an oxidation state: in a salt it's usually smaller, and in an alloy it also counts how the atoms share the space.", "Our own script averages the atoms' charges, and gives any maximum of the density on a bond between two like atoms of a non-metal or metalloid to those atoms.", "Electrons between the atoms, as in an electride, count as an atom's unless the density has a maximum there.", "The values leave out spin–orbit coupling.", "The remaining notes are on the crystal's structure and ground state.", "r²SCAN can give a metal moments that are too large, or that the real one lacks, and can choose the wrong order."], "values": {"mean_charges_e": {"Nb": 0.13, "V": 0.32, "W": -1.09}, "charges_of_unlike_sites_e": {"Nb1": 0.01, "Nb2": 0.03, "Nb3": 0.2, "Nb4": 0.18}, "mean_basin_volumes_Å3": {"Nb": 17.2, "V": 13.6, "W": 21.5}}, "structure": {"cell": {"a": 4.578, "b": 6.512, "c": 9.278}, "sites": [["Nb", "2a", 0, 0, 0], ["Nb", "2b", 0.5, 0, 0.2535], ["Nb", "4d", 0, 0.2461, 0.7508], ["Nb", "4e", 0.5, 0.2483, 0.5006], ["V", "2a", 0, 0, 0.5014], ["W", "2b", 0.5, 0, 0.7479]], "relaxed_in": "r²SCAN", "starting_structure": "a calculated one from the Alexandria database"}, "ground_state": {"method": "r²SCAN", "program": "our DFT code", "energy_above_hull_meV_per_atom": 38, "magnetic_order": "antiferromagnetic"}, "run_times": {"this_property": ["Our DFT code, r²SCAN single point with Bader charges (16 atoms, 336 k-points, spin-polarised): 4.3 min on 16 vCPUs (AMD EPYC)."]}}